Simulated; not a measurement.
{"formula": "Sc3MgFe2", "space_group": "P4/mmm", "property": "magnetic moments under pressure", "method": {"name": "r²SCAN, from cells of slightly less and more volume with the shape and atoms relaxed, at 0 K", "program": "dft", "known_error": "In our tests of r²SCAN on three strongly magnetic metals, the net moment's fall with pressure was within 12% of the measured one in two of them, but three times too small in YFe₂, and in 29 crystals whose d ln m/d ln V was 1 or more, another meta-GGA found no magnetic order in half, and typically differed by a factor of two in the rest."}, "notes": ["The remaining notes are on the crystal's structure and ground state.", "r²SCAN puts the magnetic metals Cr, Fe and Co too low in energy beside many of their compounds, so one that has been made can seem unstable, most of all where that element is among its competing phases.", "r²SCAN can give a metal moments that are too large, or that the real one lacks, and can choose the wrong order."], "values": {"log_moment_slope_with_log_volume": 0.68, "hydrostatic_bulk_modulus_GPa": 63.5}, "structure": {"cell": {"a": 3.351, "c": 10.298}, "sites": [["Sc", "1a", 0, 0, 0], ["Sc", "2g", 0, 0, 0.2899], ["Mg", "1d", 0.5, 0.5, 0.5], ["Fe", "2h", 0.5, 0.5, 0.131]], "relaxed_in": "r²SCAN", "starting_structure": "a calculated one from the Alexandria database"}, "ground_state": {"method": "r²SCAN", "program": "dft", "energy_above_hull_meV_per_atom": 102, "magnetic_order": "antiferromagnetic"}, "notes_on_the_results": {"notes": ["With 2% less and more volume (steps of 0.02 in ln V), and the shape and atoms relaxed, in the same magnetic order, the pressure changes by +1.32 and −1.22 GPa, which is a bulk modulus of 63.5 GPa. Each 1% of volume changes a by 0.26% and c by 0.48%.", "The integral of the spin density's size, which is 1.21 μB per atom, changes by −1.40% when squeezed and by +1.33% when stretched, so d ln m/d ln V is 0.68."]}, "run_times": {"this_property": ["r²SCAN relaxation in a fixed cell, 5 runs (12 atoms, 484 k-points, spin-polarised): from 18 s (2 steps) to 33 s (1 step) on 16 vCPUs, summing to 2.3 min."]}}